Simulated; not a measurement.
{"fragment": "CHCHC", "formula": "C3H2", "face": "ScSi(010)", "about": "Part of a network of reactions for the thermal atomic layer deposition of ScSi on itself. The slab was cut from the crystal at rev-vdW-DF2's lattice (a = 3.975, b = 9.870, c = 3.658 Å), and is 7.6 Å thick, with its lowest 50% of atoms held and Sc and Si outermost. In rev-vdW-DF2 it had the lowest surface energy of 26 endings of 9 low-index faces that aren't polar, each in its smallest cell, at chemical potentials midway between those of the film's equilibria with its two neighbouring solids. In rev-vdW-DF2's tests of this slab with Cl, CO and an adatom, a finer k-mesh than the energies' moved an energy of adsorption by up to 0.01 eV (0.6%), a wider cell (where the site was the same) by 0.007 eV (0.3%), and more held layers by 0.02 eV (1.1%), where the percentages are of those energies' mean size. Its low work function can bring the program's warning of density in the vacuum, but 7.5 Å more vacuum moved the energies of HN(CH₃)₂, CH₃ and Br by at most 0.001 eV (0.1% of their binding).", "method": "Plane-wave PAW DFT. rev-vdW-DF2 made the structures and vibrations, from starts that learned potentials proposed, and r²SCAN+rVV10, optB88-vdW and RPBE are single points on those structures. optB88-vdW is close kin to rev-vdW-DF2, so their agreement shows little, and RPBE has no dispersion, so it binds large fragments too weakly. A star marks what is adsorbed. Each fragment is alone in its cell on a clean face, where a film that grows is crowded and rough. Energies are electronic, with no zero-point energy unless they say so. The slab is Sc32Si32, with its lowest 32 atoms held, in a cell of 1.16 nm² by 25 Å, with a dipole correction. Its k-mesh is 2×2 shifted for structures and 3×3 for energies, which are extrapolated from a Gaussian smearing of 0.2 eV. Each energy had a search for lower electronic states. rev-vdW-DF2's also tested for a magnet, and the other methods have spin only where it found one. Free molecules and solids were relaxed in rev-vdW-DF2 too, in cells and meshes of their own, and each method has one cutoff for them and the slab. Atoms count as bonded within 1.22 times the sum of their covalent radii plus 0.1 Å, and hollows of different stacking aren't told apart. Wavenumbers are with the slab held still, so by the reduced mass the stretch of a bond to one of its atoms is too low, by up to about half where that atom is much the lighter.", "search": "The learned potential PET-MAD relaxed 112 starts, which were made by docking it at random sites. It then tried 64 changes to the lowest. Another learned potential relaxed 144 more starts. DFT relaxed 5 of the proposed structures.", "known_errors": ["Against 9 binding energies of H, O and small molecules on Ru, Rh and Ir, derived from measurements, the mean absolute error was 0.33 eV (29% of the mean size) in rev-vdW-DF2, 0.49 (43%) in r²SCAN+rVV10, 0.33 (29%) in optB88-vdW and 0.29 (25%) in RPBE. In rev-vdW-DF2, all of them were too strong. RPBE's error is mostly that of NH₃ and two alkanes, which it binds too weakly or not at all. In rev-vdW-DF2, 7 differences between them of over 0.2 eV (0.61 on average) were 25% off, and 100% had the right sign. So rev-vdW-DF2 missed our pass mark (0.2 eV and 25%, with differences under 50% off and 85% right in sign). Trends between faces are barely tested. No measured case had a halogen, a precursor or a large ligand, or was on Mo or a compound.", "A random 75 early fragments were searched again, about three times as hard and from another seed. In rev-vdW-DF2 that found a state over 0.1 eV lower (3% of a mean formation energy) in 6 of them, by at most 0.8 eV. The larger ones among them had had about 50 to 65 starts on PET-MAD, where later ones have 112."], "first_starts_that_became_something_else_on_PET-MAD": {"cyclo[CCHCH]*": 9, "CHCCH*": 1}, "formation_energy_eV": {"reaction": "3 CH4(g) → CHCHC* + 5 H2(g)", "rev-vdW-DF2": 3.44, "r²SCAN+rVV10": 3.84, "optB88-vdW": 3.3, "RPBE": 4.3, "range": "1.00 eV, 27% of their mean size (0.54 eV without RPBE)", "signs": "agree"}, "in_rev-vdW-DF2": {"bonded": "C to 2 Sc and 1 Si; C to 2 Sc", "bonds_to_the_slab_Å": {"C1–Si(s)": [1.92], "C1–Sc(s)": [2.3, 2.31], "C4–Sc(s)": [2.33, 2.33]}, "own_bonds_Å": {"C1–C2": 1.44, "C2–H3": 1.11, "C2–C4": 1.4, "C4–H5": 1.1}, "bader_charge_e": -2.21, "bader_charges_e": {"C1": -1.4, "C2": -0.09, "H3": -0.0, "C4": -0.69, "H5": -0.03}, "work_function_eV": {"clean": 2.93, "with_it": 3.25}, "d_band_centre_of_the_bonded_atoms_when_clean_eV": 1.38, "largest_move_of_a_slab_atom_Å": 0.34, "wavenumbers_cm-1": "174 177 241 330 347 443 642 693 943 998 1129 1219 1339 2882 2933", "poses_and_their_eV_above_it_on_the_structures_mesh": [["C to 2 Sc and 1 Si; C to 2 Sc", 0.0], ["C to 2 Sc and 1 Si (×2); C to 2 Sc", 0.29], ["C to 4 Sc and 1 Si; C to 2 Sc; C to 2 Sc and 1 Si", 0.29], ["C to 2 Sc and 1 Si; C to 1 Sc; C to 2 Sc", 0.35]], "structure_Å": "C1 0.00 0.00 1.04; C2 0.75 -0.69 2.05; H3 0.49 -0.43 3.10; C4 1.75 -1.63 1.80; H5 2.25 -2.07 2.68; Si(s) 0.49 -0.46 -0.75; Sc(s) 0.22 2.08 0.09; Sc(s) -2.06 -0.40 0.09; Sc(s) 3.05 -0.60 0.17; Sc(s) 0.84 -3.01 0.17"}, "run_times": ["a search for a fragment's poses with the learned potential PET-MAD (69 atoms): 364 s on 16 vCPUs (Intel Xeon).", "relaxations with a learned potential, and not DFT (69 atoms): 33 s on one shared H100.", "rev-vdW-DF2 relaxation of a slab, 6 runs (64 to 69 atoms): 62 to 276 s each on 16 vCPUs (AMD EPYC, Intel Xeon).", "rev-vdW-DF2 single point on a slab, with a search for lower electronic states, 3 runs (64 to 69 atoms): 26 to 242 s each on 16 vCPUs (AMD EPYC, Intel Xeon).", "r²SCAN+rVV10 single point on a slab, with a search for lower electronic states, 2 runs (64 to 69 atoms): 99 to 159 s each on 16 vCPUs (AMD EPYC, Intel Xeon).", "optB88-vdW single point on a slab, with a search for lower electronic states, 2 runs (64 to 69 atoms): 34 to 123 s each on 16 vCPUs (AMD EPYC, Intel Xeon).", "RPBE single point on a slab, with a search for lower electronic states, 2 runs (64 to 69 atoms): 48 to 86 s each on 16 vCPUs (Intel Xeon).", "rev-vdW-DF2 force constants of an adsorbate by finite differences in the DFT code (69 atoms): 945 s on 16 vCPUs (Intel Xeon)."]}